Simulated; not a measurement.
{"material": "amorphous SiO₂/largely crystalline HfO₂ with an oxide layer of 75% Sr and 25% Sn", "family": "dipole layers between amorphous silica and largely crystalline hafnia", "design": {"dopant": "Sr", "codopant": "Sn", "share": 25}, "added_cations_1e14_per_cm2": {"Sn": 1.81, "Sr": 5.44}, "method": "Learned potentials made this structure. NEP89 quenched the two films, and PET-MAD relaxed them, and then, with every mass set to 25 u, melted the middle of the stack at 5000 K, held it at 3200 K for 4.5 ps, cooled it to 1400 K in 9 ps and then to 100 K, and relaxed it. r²SCAN at 500 eV (PAW, Γ point, dipole correction) then relaxed it for up to 12 steps, towards 0.12 eV/Å. Atoms tagged 0 stayed where the potentials put them, and those tagged 2 moved as one body. The undoped stacks' and crystalline oxides' values were calculated beforehand in the DFT code, with the same PAW files. A threshold shift is the vacuum step of a blank, which is the same stack with a layer of HfO₂, less this stack's.", "check_against_measurements": "This method missed its check: for six elements, differences between mean shifts were 0.32 V off, where 0.25 was allowed and predicting no change gives 0.44. That supports a large change's direction, and not its size. The other quantities are unchecked. No measured shift was compared for Sn. Measured with Sr alone, in other stacks: the most negative of five caps of unknown dose (Kirsch et al., Applied Physics Letters, 2008), whose shifts were 0.25 to 0.6 V in size (Sivasubramani et al., VLSI Symposium 2007).", "limits": "There is no silicon channel, gate metal or fixed charge, and the layer was put at the interface by hand. The potentials have no explicit long-range electrostatics. PET-MAD's energies favour large dipoles more than r²SCAN's do, so it probably exaggerates differences between layers. The slab's free faces can set its gap. The melt's height is fixed by an assumed volume for each oxide, which the added thickness mostly repeats.", "note": "This is one small glass. Its step scatters from glass to glass by 0.6 to 1.2 V, depending on the layer, so only the mean of many is a prediction. A state's shares are as the DFT code divides it among the atoms, and another division would give other shares.", "zero_of_the_shifts": "The blank only adds HfO₂ to HfO₂, which should shift nothing, yet its vacuum step lies 0.26 ± 0.05 V from that of the stack with no layer, for an unknown cause. So the zero of these shifts is unsure by about that much, and those from the blank were mostly more negative than the measured ones.", "threshold_shift_of_all_cells_V": {"mean": -0.89, "standard_error": 0.088, "cells": 121, "mean_from_the_stack_with_no_layer": -0.623}, "r2SCAN": {"vacuum_step_hafnia_less_silica_eV": -0.568, "slab_gap_eV": 3.574, "highest_filled_state_shares": {"O": 0.95, "Si": 0.0, "Hf": 0.01, "Sr": 0.03, "Sn": 0.01}, "lowest_empty_state_shares": {"O": 0.58, "Si": 0.02, "Hf": 0.12, "Sr": 0.05, "Sn": 0.24}, "threshold_shift_V": -0.991, "largest_force_left_eV_per_angstrom": 0.113, "dopants": {"Sn": {"effective_coordination_number": 4.77, "oxygen_bond_angstrom": 2.04, "share_of_its_oxygens_on_Si": 0.0, "share_of_its_oxygens_on_Hf": 0.8}, "Sr": {"effective_coordination_number": 5.43, "oxygen_bond_angstrom": 2.555, "share_of_its_oxygens_on_Si": 0.67, "share_of_its_oxygens_on_Hf": 0.54}}, "Si_O_Si_bridges": 41, "oxygens_on_one_Si": 14, "O_O_bonds": 0}, "structure_from_the_learned_potentials": {"cell_angstrom": [10.5, 10.5, 29.0], "elements": "O O Si O O O O Si Si O O Si O O O Si O O Si Si Si O O Si O O O Si O O Si Si O O O O O Si Si O O O Si Si O O Si O O Si O O O O O O O O O Si O Si Si O O O O Si Si O O Si O Hf O Hf O Hf Hf O O Hf Hf O O O O Hf O O O O O O O Hf O Hf O Hf O Hf O O Hf O O Hf O O O Hf O Hf O O O O O Hf O O O Hf O O O O Hf Hf O Hf Hf Hf O O O Hf O O O O O Hf Sr Sr Sn Sr O O Sn O O O Sr Sr O O O Sr O O", "tags": "011101000101001110010010000011001100010010101110111010100001101011110111112211121121222211222112111112122111222222221111121112121221121222211222111111111111111111", "positions_angstrom": [[2.293, 9.936, 7.127], [7.688, 0.562, 10.128], [8.102, 6.86, 11.839], [2.748, 5.375, 10.638], [10.026, 10.475, 7.332], [1.184, 8.735, 11.695], [7.614, 9.796, 6.024], [3.198, 8.731, 6.533], [0.568, 2.601, 8.6], [0.93, 10.409, 17.488], [9.346, 1.275, 5.235], [1.214, 9.146, 16.47], [1.461, 1.271, 8.608], [9.196, 4.045, 5.367], [6.65, 4.756, 15.599], [6.475, 5.877, 9.712], [7.978, 7.297, 16.641], [6.15, 9.936, 8.179], [1.002, 10.329, 8.027], [7.544, 3.985, 11.676], [3.392, 6.002, 7.409], [3.493, 7.612, 7.686], [6.384, 3.821, 12.771], [0.441, 7.893, 5.732], [5.853, 1.203, 6.217], [0.282, 7.858, 7.374], [1.754, 5.787, 7.476], [6.083, 5.442, 6.674], [7.508, 6.97, 10.316], [7.291, 7.575, 13.006], [0.398, 6.431, 8.184], [9.341, 2.633, 6.156], [7.004, 4.383, 10.159], [2.347, 0.514, 11.022], [2.081, 8.043, 5.461], [0.166, 2.857, 7.058], [4.703, 9.292, 6.051], [2.975, 4.146, 9.612], [6.062, 10.117, 6.563], [10.09, 9.16, 5.151], [3.591, 2.814, 10.303], [6.029, 2.026, 8.678], [3.884, 6.158, 11.572], [9.2, 10.286, 5.927], [0.82, 9.499, 9.385], [1.418, 3.782, 9.267], [1.013, 10.115, 10.869], [9.614, 5.577, 7.589], [10.154, 0.499, 11.259], [3.717, 1.41, 11.182], [9.711, 2.324, 9.44], [6.267, 6.156, 8.118], [5.132, 6.127, 10.547], [4.55, 5.86, 6.208], [1.15, 9.711, 14.958], [10.116, 6.56, 5.221], [7.469, 5.895, 5.901], [5.995, 3.833, 6.678], [8.076, 2.392, 7.136], [6.211, 0.586, 9.396], [2.762, 8.613, 16.726], [9.087, 5.544, 6.012], [8.985, 1.466, 10.604], [3.85, 4.76, 8.379], [3.724, 7.605, 12.197], [1.194, 3.233, 17.219], [9.49, 7.684, 11.788], [1.129, 3.934, 15.715], [6.465, 2.39, 7.16], [5.02, 0.52, 10.553], [0.454, 6.695, 9.789], [0.51, 7.25, 11.375], [8.079, 10.293, 15.228], [8.201, 0.679, 19.736], [4.732, 0.464, 21.839], [8.224, 1.726, 23.418], [3.656, 6.987, 19.388], [1.694, 6.608, 19.852], [5.165, 4.46, 14.198], [6.47, 2.877, 23.847], [6.48, 4.277, 20.259], [7.44, 8.228, 18.821], [9.97, 4.312, 22.316], [10.104, 1.716, 19.192], [4.732, 5.714, 21.834], [9.977, 0.436, 23.792], [1.221, 0.47, 21.835], [4.726, 6.974, 23.415], [0.854, 5.606, 18.426], [5.682, 8.313, 17.533], [9.98, 8.127, 23.845], [8.228, 8.442, 22.032], [4.729, 8.441, 22.027], [5.174, 5.388, 17.604], [4.944, 6.558, 14.78], [4.725, 1.726, 23.418], [4.716, 3.002, 15.523], [4.791, 5.2, 19.568], [6.818, 9.494, 20.214], [5.902, 3.43, 17.034], [8.374, 4.724, 17.862], [1.222, 1.727, 23.417], [1.573, 8.457, 19.162], [1.221, 3.194, 22.026], [1.224, 6.977, 23.412], [8.462, 5.272, 12.109], [0.808, 2.648, 14.753], [1.018, 3.361, 19.185], [6.481, 0.436, 23.79], [4.724, 3.188, 22.023], [2.974, 5.684, 23.777], [9.977, 9.564, 22.319], [8.22, 5.72, 21.835], [2.973, 4.307, 22.313], [8.222, 3.193, 22.028], [1.216, 5.717, 21.832], [2.767, 4.628, 20.129], [4.734, 0.199, 18.048], [6.491, 6.627, 19.532], [9.71, 6.179, 17.208], [3.209, 10.025, 20.056], [2.974, 8.124, 23.843], [2.306, 1.855, 19.579], [4.528, 1.34, 19.677], [9.962, 4.314, 20.242], [6.475, 5.685, 23.791], [9.088, 7.048, 19.129], [6.474, 8.126, 23.849], [3.745, 8.82, 18.442], [6.48, 9.56, 22.321], [8.232, 0.469, 21.837], [1.096, 0.074, 19.539], [8.165, 5.285, 19.731], [6.473, 4.311, 22.318], [3.794, 1.732, 12.734], [9.972, 2.878, 23.845], [2.974, 0.435, 23.786], [8.226, 6.974, 23.419], [2.973, 2.876, 23.843], [6.499, 1.606, 19.88], [9.854, 9.817, 20.234], [1.227, 8.444, 22.021], [9.971, 5.686, 23.787], [2.978, 9.56, 22.318], [5.464, 9.069, 13.023], [3.088, 1.101, 15.006], [6.122, 6.631, 16.349], [1.618, 3.917, 12.712], [7.952, 10.11, 17.993], [3.871, 5.074, 12.788], [6.518, 0.001, 16.457], [8.442, 2.612, 11.628], [10.393, 5.018, 15.755], [2.402, 4.685, 15.056], [2.534, 7.047, 14.39], [9.299, 8.562, 14.373], [0.179, 7.881, 16.488], [4.664, 3.164, 18.68], [7.119, 1.899, 16.911], [9.634, 1.443, 16.35], [5.096, 10.184, 15.135], [1.039, 6.247, 12.49]]}, "structure_after_r2SCAN": {"cell_angstrom": [10.5, 10.5, 29.0], "elements": "O O Si O O O O Si Si O O Si O O O Si O O Si Si Si O O Si O O O Si O O Si Si O O O O O Si Si O O O Si Si O O Si O O Si O O O O O O O O O Si O Si Si O O O O Si Si O O Si O Hf O Hf O Hf Hf O O Hf Hf O O O O Hf O O O O O O O Hf O Hf O Hf O Hf O O Hf O O Hf O O O Hf O Hf O O O O O Hf O O O Hf O O O O Hf Hf O Hf Hf Hf O O O Hf O O O O O Hf Sr Sr Sn Sr O O Sn O O O Sr Sr O O O Sr O O", "tags": "011101000101001110010010000011001100010010101110111010100001101011110111112211121121222211222112111112122111222222221111121112121221121222211222111111111111111111", "positions_angstrom": [[2.293, 9.936, 7.127], [7.714, 0.508, 10.072], [8.151, 6.699, 11.853], [2.753, 5.392, 10.576], [10.026, 10.475, 7.332], [1.194, 8.668, 11.672], [7.614, 9.796, 6.024], [3.198, 8.731, 6.533], [0.568, 2.601, 8.6], [1.368, 10.164, 17.279], [9.346, 1.275, 5.235], [1.602, 8.928, 16.24], [1.461, 1.271, 8.608], [9.196, 4.045, 5.367], [6.89, 4.401, 15.221], [6.514, 5.816, 9.695], [8.435, 6.908, 16.277], [6.15, 9.936, 8.179], [1.002, 10.329, 8.027], [7.526, 3.866, 11.593], [3.392, 6.002, 7.409], [3.493, 7.612, 7.686], [6.275, 3.661, 12.545], [0.441, 7.893, 5.732], [5.853, 1.203, 6.217], [0.282, 7.858, 7.374], [1.754, 5.787, 7.476], [6.083, 5.442, 6.674], [7.533, 6.897, 10.346], [7.381, 7.357, 13.076], [0.398, 6.431, 8.184], [9.341, 2.633, 6.156], [7.075, 4.318, 10.052], [2.378, 0.474, 11.047], [2.081, 8.043, 5.461], [0.166, 2.857, 7.058], [4.703, 9.292, 6.051], [2.967, 4.142, 9.589], [6.062, 10.117, 6.563], [10.09, 9.16, 5.151], [3.55, 2.785, 10.258], [6.029, 2.026, 8.678], [3.922, 6.085, 11.54], [9.2, 10.286, 5.927], [0.876, 9.475, 9.369], [1.404, 3.788, 9.264], [1.051, 10.059, 10.869], [9.614, 5.577, 7.589], [10.182, 0.439, 11.227], [3.742, 1.399, 11.16], [9.724, 2.299, 9.444], [6.267, 6.156, 8.118], [5.167, 6.048, 10.518], [4.55, 5.86, 6.208], [1.378, 9.564, 14.775], [10.116, 6.56, 5.221], [7.469, 5.895, 5.901], [5.995, 3.833, 6.678], [8.076, 2.392, 7.136], [6.225, 0.583, 9.384], [3.173, 8.423, 16.404], [9.087, 5.544, 6.012], [9.006, 1.395, 10.582], [3.85, 4.76, 8.379], [3.774, 7.516, 12.197], [1.658, 2.875, 16.986], [9.529, 7.54, 11.775], [1.607, 3.58, 15.514], [6.465, 2.39, 7.16], [5.03, 0.505, 10.525], [0.47, 6.656, 9.778], [0.562, 7.166, 11.371], [8.363, 10.026, 14.943], [8.715, 0.32, 19.454], [5.25, 0.116, 21.558], [8.742, 1.378, 23.137], [4.149, 6.648, 19.055], [2.21, 6.28, 19.582], [5.094, 4.13, 14.102], [6.988, 2.529, 23.566], [7.016, 3.943, 19.977], [7.874, 7.894, 18.485], [10.488, 3.963, 22.035], [10.616, 1.397, 19.008], [5.25, 5.365, 21.553], [10.495, 0.087, 23.511], [1.739, 0.121, 21.554], [5.244, 6.625, 23.134], [1.361, 5.304, 18.152], [6.135, 7.964, 17.195], [10.498, 7.778, 23.564], [8.746, 8.094, 21.751], [5.247, 8.092, 21.746], [5.719, 5.065, 17.363], [5.082, 6.193, 14.679], [5.243, 1.378, 23.137], [5.075, 2.563, 15.429], [5.308, 4.863, 19.296], [7.34, 9.127, 19.929], [6.36, 3.108, 16.763], [8.926, 4.391, 17.564], [1.74, 1.378, 23.136], [2.093, 8.132, 18.856], [1.739, 2.845, 21.744], [1.742, 6.628, 23.131], [8.481, 5.109, 12.068], [1.086, 2.404, 14.525], [1.516, 3.022, 18.96], [6.999, 0.087, 23.509], [5.242, 2.839, 21.742], [3.492, 5.336, 23.496], [10.495, 9.215, 22.038], [8.738, 5.371, 21.554], [3.491, 3.958, 22.032], [8.74, 2.844, 21.746], [1.734, 5.369, 21.551], [3.263, 4.304, 19.856], [5.256, -0.143, 17.8], [6.99, 6.301, 19.276], [10.198, 5.877, 16.946], [3.725, 9.68, 19.779], [3.492, 7.776, 23.562], [2.824, 1.528, 19.326], [5.052, 1.01, 19.436], [10.475, 4.021, 19.97], [6.993, 5.336, 23.51], [9.553, 6.741, 18.79], [6.992, 7.777, 23.568], [4.191, 8.486, 18.138], [6.998, 9.211, 22.04], [8.75, 0.12, 21.556], [1.6, -0.245, 19.312], [8.664, 4.973, 19.447], [6.991, 3.962, 22.037], [3.857, 1.807, 12.687], [10.49, 2.529, 23.564], [3.492, 0.086, 23.505], [8.744, 6.625, 23.138], [3.491, 2.527, 23.562], [7.016, 1.243, 19.631], [10.368, 9.463, 19.961], [1.745, 8.095, 21.74], [10.489, 5.337, 23.506], [3.496, 9.211, 22.037], [5.624, 8.911, 12.884], [3.366, 0.86, 14.933], [6.551, 6.282, 15.979], [1.684, 3.743, 12.53], [8.431, 9.782, 17.698], [3.87, 4.947, 12.678], [6.866, -0.258, 16.223], [8.44, 2.503, 11.613], [11.099, 4.868, 15.455], [2.994, 4.141, 14.88], [2.696, 6.688, 14.396], [9.585, 8.25, 14.268], [0.639, 7.608, 16.264], [5.176, 2.838, 18.471], [7.598, 1.595, 16.674], [10.017, 1.062, 16.033], [5.399, 10.007, 14.933], [1.092, 6.156, 12.478]]}, "run_times": ["melt and quench of 2 cells with the learned potential PET-MAD, 64 runs (162 atoms): 2,131 to 4,715 s each on 4 vCPUs (AMD EPYC, Intel Xeon).", "r²SCAN relaxation, 127 runs (162 atoms): 116 to 2,075 s each on 16 vCPUs (AMD EPYC, Intel Xeon).", "HSE06 single point, 3 runs (162 atoms): 518 to 958 s each on 16 vCPUs (AMD EPYC)."]}